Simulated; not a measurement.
{"formula": "GeAs2O4", "space_group": "P2_1/c", "property": "point defect", "of": {"defect": "Mg on As's site", "site": ["As", "4e", 0.3775, 0.1403, -0.0005]}, "method": {"name": "r²SCAN supercell at one k-point, searched from several starting structures in PBEsol, corrected for its size, and set against HSE06's band edges", "program": "VASP 6.6.1, with our DFT code for the band edges and the permittivity, and pydefect 0.10.1 for the correction", "known_error": "Twenty-four acceptors' levels were 0.26 eV from measured ones on average, and mostly too deep; formation energies were 0.5 eV off for Schottky and Frenkel pairs, nearly all in halides, and a like calculation of neutral oxygen vacancies was 0.8 eV off."}, "notes": ["Only the nearest neighbours are listed, so longer bonds may be left out.", "The remaining notes are on the crystal's structure and ground state.", "The gap in r²SCAN is typically 20 to 30% too narrow, by our tests."], "caution": "Some of these results are doubtful; see the notes after them.", "structure": {"cell": {"a": 6.948, "b": 11.802, "c": 5.835, "beta": 110.27}, "sites": [["Ge", "4e", 0.0034, 0.1766, 0.4376], ["As", "4e", 0.2713, 0.5867, 0.7144], ["As", "4e", 0.3775, 0.1403, -0.0005], ["O", "4e", 0.1661, 0.703, 0.5212], ["O", "4e", 0.1737, 0.2269, 0.8097], ["O", "4e", 0.2173, 0.0172, 0.972], ["O", "4e", 0.4613, 0.1056, 0.7471]], "relaxed_in": "r²SCAN", "starting_structure": "a guess, made by putting other elements into another crystal's structure, and relaxing or resizing it with learned potentials"}, "values": {"stable_charges": null, "transition_levels": null, "formation_energy_with_fermi_level_at_valence_band_top_eV": null, "formation_energy_with_fermi_level_in_mid_gap_eV": null}, "ground_state": {"method": "r²SCAN", "program": "our DFT code", "energy_above_hull_meV_per_atom": 147, "magnetic_order": "none"}, "notes_on_the_results": {"notes": ["Charges from +1 to −1 were calculated, in a supercell of 84 atoms whose images lie 10.5 Å apart. There, at one mean-value k-point, away from Γ, VASP relaxed ten defect structures with PBEsol, and then, with r²SCAN, the best at each charge that the defect held. A relaxation stops, often at its first step in the second functional, once it is predicted to gain under 4 meV more in the first or 8 meV in the second, and that gain is counted. One that runs out of steps may have up to 50 meV left. The size correction (after Kumagai and Oba) uses a static permittivity of 7.8 to 16.6 by axis. Of two sites it is on the one that is lowest at a charge of −1, by 0.17 eV in PBEsol. Its other charges were started only there, and on another site its levels may differ.", "The band edges are HSE06's, by our DFT code, 4.0 eV apart. Aligned by the mean electrostatic potential, HSE06's valence-band top lies 0.36 eV below r²SCAN's, and its conduction-band bottom 0.37 eV above r²SCAN's, whose gap is 3.25 eV with the supercell's settings. Unless it is said below, a deep level stays put while those edges move, so its depth changes by that edge's shift.", "The defect's levels aren't settled, since at a charge of +1 the whole cell rearranged. Started from the same rearrangement, the perfect supercell gains nothing that matters in PBEsol, so the rearrangement is the defect's own, and reaches too far for this cell.", "The study goes on without counting those runs of the defect, so none of the numbers below is settled. As the Fermi level rises through the gap, the defect's charge goes from 0 to −1. (0/−1) lies 1.01 eV above the valence-band top and 2.97 eV below the conduction-band bottom: its hole traps itself on a single Ge (one with 3 O neighbours). That comes from the closed shell's own orbital, counted from the band edge, which avoids the self-interaction that spreads such a carrier. This level moves with that edge, so HSE06's shift is no part of its depth.", "At a charge of −1, it has 5 O at 1.93 to 2.26 Å, where As had 3 O at 1.80 Å, and lies 0.7 Å off the site, and 3 O atoms have moved 0.6 to 0.8 Å off their sites. At a charge of 0 the defect has the trapped hole. 48% of its orbital is on one Ge, with 35% in all on four O nearby. The Ge's 3 bonds to O, of 1.91 to 2.06 Å, shorten by between 0.05 and 0.22 Å. The Ge moves 0.35 Å relative to those neighbours.", "Formation energy, not settled: 0.94 eV with the Fermi level in mid-gap (1.92 eV at the valence-band top and −1.05 eV at the conduction-band bottom), under the conditions of growth that favour the defect most, with chemical potentials, counted from the elements at 0 K, of −4.34 eV for Mg and 0.00 eV for As, in equilibrium with elemental As, solid As₂O₃ from the Materials Project and solid MgAs₂O₄ (structure by analogy). Where the energy is below zero, the defect would form until it had moved the Fermi level. These energies put the crystal 147 meV per atom above its competing phases of other formulas, so it is taken as level with them, which narrows the chemical potentials' range or fixes them.", "At a charge of 0 the defect can capture an electron from the conduction-band bottom, which frees 2.97 eV. Its luminescence isn't settled, since its levels aren't, so these numbers are only for information. The atoms then move, by 5.9 amu^½ Å in mass-weighted distance, and give 1.20 eV to phonons, so the emission peaks at 1.77 eV. Of that relaxation, 0.25 eV is the correction for the cell's size, mostly for the ions' polarisation beyond it. The motion and its forces are only those within the cell. By the forces that set off that motion, the phonons' mean energy is 60 meV, and so the Huang–Rhys factor is 20. That makes the band 0.63 eV wide at half its height in the cold, and 0.70 eV at 300 K. The two states' parabolas cross 0.65 eV up, which is the classical barrier to capture without light. Any error in HSE06's gap passes into these energies.", "At a charge of +1 at least one starting structure didn't settle, or rearranged the whole cell, and is left out.", "These further numbers aren't settled. Another state at a charge of +1 isn't counted, since the whole cell rearranged. If it is counted, then by r²SCAN's own states, at +1, 0 and −1, without the trapped one, (+1/−1) lies 0.87 eV above the valence-band top."]}, "run_times": {"this_property": ["Our DFT code, r²SCAN single point (28 atoms, 24 k-points): 35 s on 4 vCPUs (Intel Xeon).", "Our DFT code, HSE06 single point with band energies (28 atoms, 12 k-points, bands at 4 k-points): 1.8 min on 16 vCPUs (AMD EPYC).", "Our DFT code, r²SCAN single point with band energies (28 atoms, 48 k-points, bands at 4 k-points): 14 s on 16 vCPUs (Intel Xeon).", "Our DFT code, r²SCAN DFPT Γ-point phonons, permittivity and Born charges with their ground state (28 atoms, 24 k-points, further k-points of its own for the field's response): 50 s on 16 vCPUs (AMD EPYC).", "pydefect, finite-size charge corrections, 20 runs: 2 to 5 s each on 4 vCPUs, summing to 62 s.", "Its runs, timed or not, include those on the perfect crystal, and any on an element, but not those behind its hull of competing phases."]}}